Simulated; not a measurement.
{"series": "recombinative desorption, as the site changes (reaction: H* + H* → H₂(g); crystal: AlSb; face: (110); cover of the other sites: none)", "what_changes": "the site", "about": "These values are gathered from the members' own records, and the series may have further members that aren't given here. A pair of members is compared in the methods that have both. The methods disagree on it if two put it in opposite orders, each by more than any stated margin, and it's otherwise too close to tell if one is within that margin. Signs are counted likewise. A percentage is null where the mean size is within the margin. Agreement between methods doesn't show that they're right.", "quantities": [{"quantity": "the barrier from the lowest earlier minimum on the surface to the saddle, in eV", "methods_and_checks": ["Plane-wave PAW DFT on slabs in the DFT code, with no zero-point terms. A learned potential proposed the structures, r²SCAN+rVV10 converged them, and any other method is a single point on those. This sort of step missed our check against measurements. Against 6 measured barriers to the desorption of H₂ from Si, Ge and diamond, and of HCl and HBr from Ge, with zero-point terms added and the lowest of our mechanisms for each, r²SCAN+rVV10 was off by 0.33 eV on average (15% of their mean size), and too high in 4. On the same structures the error was 0.34 eV (15%) in HSE06-D3(BJ), 0.43 eV (19%) in rev-vdW-DF2, 0.49 eV (21%) in RPBE. Of 8 differences over 0.3 eV between those cases, r²SCAN+rVV10 had the right sign in 8, and was off by 0.63 eV (39%) on average. Most of the references rest on desorption peaks with an assumed prefactor, and are uncertain by about 15%. The largest misses, on diamond, are each for one mechanism. RPBE has no dispersion term, so can put a state that dispersion binds, as it does a large adsorbed molecule, far too high. The methods' agreement is therefore also counted without it."], "members": [{"member": "at two bonded surface atoms (Al–H and Sb–H)", "r²SCAN+rVV10": 0.97, "HSE06-D3(BJ)": 1.07, "rev-vdW-DF2": 0.91, "RPBE": 0.89, "ωB97M-V": 1.28}, {"member": "at two top atoms that face each other across a trough (Al–H and Sb–H)", "r²SCAN+rVV10": 0.63, "HSE06-D3(BJ)": 0.72, "rev-vdW-DF2": 0.54, "RPBE": 0.56, "ωB97M-V": 0.99}], "agreement": {"margin": 0.03, "all methods but RPBE": {"on_each_member's_sign": {"agree": 2, "disagree": 0}, "on_each_pair's_order": {"agree": 1, "disagree": 0}}, "all methods": {"on_each_member's_sign": {"agree": 2, "disagree": 0}, "on_each_pair's_order": {"agree": 1, "disagree": 0}}, "HSE06-D3(BJ) against r²SCAN+rVV10": {"on_each_member's_sign": {"agree": 2, "disagree": 0}, "on_each_pair's_order": {"agree": 1, "disagree": 0}, "mean_difference": 0.095, "mean_absolute_difference_as_percent_of_the_mean_size": 11.9, "mean_absolute_difference_in_changes_between_members_as_percent_of_their_mean_size": 2.9}, "rev-vdW-DF2 against r²SCAN+rVV10": {"on_each_member's_sign": {"agree": 2, "disagree": 0}, "on_each_pair's_order": {"agree": 1, "disagree": 0}, "mean_difference": -0.075, "mean_absolute_difference_as_percent_of_the_mean_size": 9.4, "mean_absolute_difference_in_changes_between_members_as_percent_of_their_mean_size": 8.8}, "ωB97M-V against r²SCAN+rVV10": {"on_each_member's_sign": {"agree": 2, "disagree": 0}, "on_each_pair's_order": {"agree": 1, "disagree": 0}, "mean_difference": 0.335, "mean_absolute_difference_as_percent_of_the_mean_size": 41.9, "mean_absolute_difference_in_changes_between_members_as_percent_of_their_mean_size": 14.7}, "RPBE against r²SCAN+rVV10": {"on_each_member's_sign": {"agree": 2, "disagree": 0}, "on_each_pair's_order": {"agree": 1, "disagree": 0}, "mean_difference": -0.075, "mean_absolute_difference_as_percent_of_the_mean_size": 9.4, "mean_absolute_difference_in_changes_between_members_as_percent_of_their_mean_size": 2.9}}}, {"quantity": "the largest rise on the whole way from the reactants to the products, any desorption included, in eV", "methods_and_checks": ["Plane-wave PAW DFT on slabs in the DFT code, with no zero-point terms. A learned potential proposed the structures, r²SCAN+rVV10 converged them, and any other method is a single point on those. This sort of step missed our check against measurements. Against 6 measured barriers to the desorption of H₂ from Si, Ge and diamond, and of HCl and HBr from Ge, with zero-point terms added and the lowest of our mechanisms for each, r²SCAN+rVV10 was off by 0.33 eV on average (15% of their mean size), and too high in 4. On the same structures the error was 0.34 eV (15%) in HSE06-D3(BJ), 0.43 eV (19%) in rev-vdW-DF2, 0.49 eV (21%) in RPBE. Of 8 differences over 0.3 eV between those cases, r²SCAN+rVV10 had the right sign in 8, and was off by 0.63 eV (39%) on average. Most of the references rest on desorption peaks with an assumed prefactor, and are uncertain by about 15%. The largest misses, on diamond, are each for one mechanism. RPBE has no dispersion term, so can put a state that dispersion binds, as it does a large adsorbed molecule, far too high. The methods' agreement is therefore also counted without it."], "members": [{"member": "at two bonded surface atoms (Al–H and Sb–H)", "r²SCAN+rVV10": 0.97, "HSE06-D3(BJ)": 1.07, "rev-vdW-DF2": 0.91, "RPBE": 0.89, "ωB97M-V": 1.28}, {"member": "at two top atoms that face each other across a trough (Al–H and Sb–H)", "r²SCAN+rVV10": 0.63, "HSE06-D3(BJ)": 0.72, "rev-vdW-DF2": 0.54, "RPBE": 0.56, "ωB97M-V": 0.99}], "agreement": {"margin": 0.03, "all methods but RPBE": {"on_each_member's_sign": {"agree": 2, "disagree": 0}, "on_each_pair's_order": {"agree": 1, "disagree": 0}}, "all methods": {"on_each_member's_sign": {"agree": 2, "disagree": 0}, "on_each_pair's_order": {"agree": 1, "disagree": 0}}, "HSE06-D3(BJ) against r²SCAN+rVV10": {"on_each_member's_sign": {"agree": 2, "disagree": 0}, "on_each_pair's_order": {"agree": 1, "disagree": 0}, "mean_difference": 0.095, "mean_absolute_difference_as_percent_of_the_mean_size": 11.9, "mean_absolute_difference_in_changes_between_members_as_percent_of_their_mean_size": 2.9}, "rev-vdW-DF2 against r²SCAN+rVV10": {"on_each_member's_sign": {"agree": 2, "disagree": 0}, "on_each_pair's_order": {"agree": 1, "disagree": 0}, "mean_difference": -0.075, "mean_absolute_difference_as_percent_of_the_mean_size": 9.4, "mean_absolute_difference_in_changes_between_members_as_percent_of_their_mean_size": 8.8}, "ωB97M-V against r²SCAN+rVV10": {"on_each_member's_sign": {"agree": 2, "disagree": 0}, "on_each_pair's_order": {"agree": 1, "disagree": 0}, "mean_difference": 0.335, "mean_absolute_difference_as_percent_of_the_mean_size": 41.9, "mean_absolute_difference_in_changes_between_members_as_percent_of_their_mean_size": 14.7}, "RPBE against r²SCAN+rVV10": {"on_each_member's_sign": {"agree": 2, "disagree": 0}, "on_each_pair's_order": {"agree": 1, "disagree": 0}, "mean_difference": -0.075, "mean_absolute_difference_as_percent_of_the_mean_size": 9.4, "mean_absolute_difference_in_changes_between_members_as_percent_of_their_mean_size": 2.9}}}, {"quantity": "the reaction energy, in eV", "methods_and_checks": ["Plane-wave PAW DFT on slabs in the DFT code, with no zero-point terms. A learned potential proposed the structures, r²SCAN+rVV10 converged them, and any other method is a single point on those. This sort of step missed our check against measurements. Against 6 measured barriers to the desorption of H₂ from Si, Ge and diamond, and of HCl and HBr from Ge, with zero-point terms added and the lowest of our mechanisms for each, r²SCAN+rVV10 was off by 0.33 eV on average (15% of their mean size), and too high in 4. On the same structures the error was 0.34 eV (15%) in HSE06-D3(BJ), 0.43 eV (19%) in rev-vdW-DF2, 0.49 eV (21%) in RPBE. Of 8 differences over 0.3 eV between those cases, r²SCAN+rVV10 had the right sign in 8, and was off by 0.63 eV (39%) on average. Most of the references rest on desorption peaks with an assumed prefactor, and are uncertain by about 15%. The largest misses, on diamond, are each for one mechanism. RPBE has no dispersion term, so can put a state that dispersion binds, as it does a large adsorbed molecule, far too high. The methods' agreement is therefore also counted without it."], "members": [{"member": "at two bonded surface atoms (Al–H and Sb–H)", "r²SCAN+rVV10": 0.09, "HSE06-D3(BJ)": 0.16, "rev-vdW-DF2": -0.01, "RPBE": -0.18, "ωB97M-V": 0.19}, {"member": "at two top atoms that face each other across a trough (Al–H and Sb–H)", "r²SCAN+rVV10": -0.28, "HSE06-D3(BJ)": -0.24, "rev-vdW-DF2": -0.35, "RPBE": -0.52, "ωB97M-V": -0.23}], "agreement": {"margin": 0.03, "all methods but RPBE": {"on_each_member's_sign": {"agree": 1, "disagree": 0, "too_close_to_tell": 1}, "on_each_pair's_order": {"agree": 1, "disagree": 0}}, "all methods": {"on_each_member's_sign": {"agree": 1, "disagree": 1}, "on_each_pair's_order": {"agree": 1, "disagree": 0}}, "HSE06-D3(BJ) against r²SCAN+rVV10": {"on_each_member's_sign": {"agree": 2, "disagree": 0}, "on_each_pair's_order": {"agree": 1, "disagree": 0}, "mean_difference": 0.055, "mean_absolute_difference_as_percent_of_the_mean_size": 29.7, "mean_absolute_difference_in_changes_between_members_as_percent_of_their_mean_size": 8.1}, "rev-vdW-DF2 against r²SCAN+rVV10": {"on_each_member's_sign": {"agree": 1, "disagree": 0, "too_close_to_tell": 1}, "on_each_pair's_order": {"agree": 1, "disagree": 0}, "mean_difference": -0.085, "mean_absolute_difference_as_percent_of_the_mean_size": 45.9, "mean_absolute_difference_in_changes_between_members_as_percent_of_their_mean_size": 8.1}, "ωB97M-V against r²SCAN+rVV10": {"on_each_member's_sign": {"agree": 2, "disagree": 0}, "on_each_pair's_order": {"agree": 1, "disagree": 0}, "mean_difference": 0.075, "mean_absolute_difference_as_percent_of_the_mean_size": 40.5, "mean_absolute_difference_in_changes_between_members_as_percent_of_their_mean_size": 13.5}, "RPBE against r²SCAN+rVV10": {"on_each_member's_sign": {"agree": 1, "disagree": 1}, "on_each_pair's_order": {"agree": 1, "disagree": 0}, "mean_difference": -0.255, "mean_absolute_difference_as_percent_of_the_mean_size": 137.8, "mean_absolute_difference_in_changes_between_members_as_percent_of_their_mean_size": 8.1}}}]}